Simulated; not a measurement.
{"formula": "InCrI6", "space_group": "C2", "property": "relaxed structure and formation energy", "method": {"name": "r²SCAN+U+rVV10 (U = 1 eV on Cr)", "program": "our DFT code", "known_error": "On oxides and halides with a U in our tests, it missed measured formation enthalpies by 0.03 eV per atom and volumes by 2% on average. Its competing phases and elements may have used any of our builds. Put on one zero, their energies agreed within 0.13 meV per atom in nine of ten, but about one magnetic run in fifty ended in another state."}, "notes": ["A learned potential took the relaxation's first steps, and DFT finished it. No distortion of lower symmetry was looked for, except any that an order of spins or orbitals brings, so the crystal may be unstable against one.", "The values with spin–orbit coupling rest on a further run, with no atom moved and the spins started along c. All the others leave it out. In our tests on six compounds, our DFT code and VASP differed by 0.01 eV per atom on average in the coupling's effect on the formation energy.", "The hull is built from a list of measured and predicted phases of these elements, in the same method. Most of those were relaxed by a learned potential and then loosely by DFT, which in a few left the potential's cell as it was.", "The energies of the metals with a U, and of O₂, F₂ and Cl₂, each have a shift that is fitted to measured formation enthalpies.", "A label such as I1 counts that element's sites, in the structure's order.", "Through its 6 I, In shares edges with 3 Cr. Through its 6 I, Cr shares edges with 3 In.", "The formation energy is relative to fcc In, Cr's fitted energy and solid I₂.", "Our list of phases has no other structure of this formula, so none was compared.", "Its gap is called direct or indirect in the zone of the magnetic cell, which is twice as large as the crystal's primitive cell and folds its bands.", "In our tests on five chlorides and bromides, the gap in r²SCAN with a U was up to 1.5 eV too narrow.", "With spin–orbit coupling a gap in r²SCAN+U+rVV10 is usually too narrow, so it needn't be nearer the real one than the gap without.", "r²SCAN+U+rVV10 can choose the wrong magnetic order, or give one to a crystal that really has none."], "caution": "Some of these results are doubtful; see the notes after them.", "values": {"formation_energy_eV_per_atom": -0.583, "energy_above_hull_meV_per_atom": 7, "band_gap_eV": 1.38, "gap_is_direct": false, "least_direct_gap_eV": 1.44, "density_g_per_cm3": 5.21, "volume_Å3_per_atom": 36.97, "magnetic_order": "antiferromagnetic", "kind_of_order_is_decided_in_this_method": false, "net_moment_μB_per_formula_unit": 0.0, "formation_energy_with_spin_orbit_eV_per_atom": -0.573, "band_gap_with_spin_orbit_eV": 1.15, "dimensions_of_bonding": 2, "is_polar": true, "nearest_neighbours_Å": {"Cr–I": 2.75, "In–I": 2.9}, "neighbours": {"In": "6 I (2 at 2.90, 2 at 2.91 and 2 at 2.92 Å) [InI₆ octahedron, angles 84 to 93°]", "Cr": "6 I (2 at 2.75 and 4 at 2.76 Å) [CrI₆ octahedron]", "I1": "1 Cr at 2.76 Å and 1 In at 2.91 Å (Cr–I–In 92°)", "I2": "1 Cr at 2.75 Å and 1 In at 2.90 Å (Cr–I–In 93°)", "I3": "1 Cr at 2.76 Å and 1 In at 2.92 Å (Cr–I–In 93°)"}, "lowest_mixture_of_other_formulas": [{"formula": "CrI3", "space_group": "P3_112", "share_of_atoms": 0.5, "formation_energy_eV_per_atom": -0.566, "structure_is_from": "the Materials Project"}, {"formula": "InI3", "space_group": "C2/m", "share_of_atoms": 0.5, "formation_energy_eV_per_atom": -0.614, "structure_is_by_analogy": true}], "energy_above_that_mixture_meV_per_atom": 7}, "structure": {"cell": {"a": 7.109, "b": 12.294, "c": 7.148, "beta": 108.78}, "sites": [["In", "2a", 0, 0, 0], ["Cr", "2a", 0, 0.6666, 0], ["I", "4c", 0.2286, 0.8247, 0.2435], ["I", "4c", 0.2362, 0.6642, 0.7617], ["I", "4c", 0.2383, 0.5116, 0.2412]], "relaxed_in": "r²SCAN+U+rVV10 (U = 1 eV on Cr)", "before_relaxation": {"source": "a calculated one from the Open Quantum Materials Database", "space_group": "C2", "cell": {"a": 7.277, "b": 12.599, "c": 7.682, "beta": 107.68}, "sites": [["In", "2a", 0, 0, 0], ["Cr", "2a", 0, 0.6667, 0], ["I", "4c", 0.2097, 0.8226, 0.2251], ["I", "4c", 0.2325, 0.6594, 0.7791], ["I", "4c", 0.2357, 0.5194, 0.2236]]}}, "notes_on_the_results": {"notes": ["The strongest bonds, judged by their lengths, form layers, and the shortest contact between those is I–I at 4.15 Å.", "The magnetic order is undecided, since the lowest states are too close to rank with confidence. The spins lie 7.1 Å or more apart and hardly couple, so they would be paramagnetic at all but the lowest temperatures.", "The gap depends on the order: in r²SCAN+U+rVV10 and on the same k-points, another state, with a net moment of 3.0 μB per formula unit, has a gap that is 0.16 eV narrower.", "Occupations of the d shells' natural orbitals, out of 1 for each spin, with U = 1 eV on Cr: Cr, majority 0.99 × 3, 0.52 × 2 and minority 0.25, 0.24, 0.06 × 3."]}, "run_times": {"relaxation_and_ground_state": ["The learned potential PET-OMat, first guess at the structure, which DFT may not use (8 atoms): 8 s on 4 vCPUs (AMD EPYC).", "Our DFT code, r²SCAN+U+rVV10 single point, 11 runs (spin-polarised): from 18 s (8 atoms, 24 k-points, light settings) to 44 s (8 atoms, 63 k-points, light settings) on 4 vCPUs (Intel Xeon), summing to 5.3 min.", "Our DFT code, r²SCAN+U+rVV10 single point, 5 runs (16 atoms, spin-polarised, light settings): from 11 s to 28 s (both of those: 32 k-points) on 16 vCPUs, summing to 88 s.", "Our DFT code, r²SCAN+U+rVV10 relaxation, 5 runs (spin-polarised): from 15 s (8 atoms, 32 k-points, 2 steps) to 94 s (16 atoms, 96 k-points, 2 steps) on 16 vCPUs (Intel Xeon), summing to 4.1 min.", "Our DFT code, r²SCAN+U+rVV10 single point with band energies, 3 runs (16 atoms, spin-polarised): from 24 s (12 k-points, bands at 12 k-points) to 3.0 min (96 k-points, bands at 41 k-points) on 16 vCPUs (Intel Xeon), summing to 5.9 min.", "Our DFT code, r²SCAN+U+rVV10+SOC single point with band energies, 2 runs (16 atoms, 12 k-points): 33 s (bands at 12 k-points) and 63 s (with a search for the band edges over many further k-points) on 16 vCPUs.", "Together these used 3.9 vCPU-hours."]}}